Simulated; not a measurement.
{"formula": "LaInOSe2", "space_group": "Aem2", "property": "band gap under pressure", "method": {"name": "r²SCAN, from cells of slightly less and more volume with the shape and atoms relaxed, at 0 K", "program": "dft", "known_error": "In our tests of r²SCAN on nine mostly stiff crystals without moments, the gap's dE/d ln V was on average 1.0 eV from the measured one and its dE/dP 7 meV per GPa, though a soft crystal's error per GPa can be many times that."}, "notes": ["The remaining notes are on the crystal's structure and ground state.", "The gap in r²SCAN is typically 20 to 30% too narrow, by our tests."], "caution": "Some of these results are doubtful; see the notes after them.", "structure": {"cell": {"a": 13.417, "b": 5.831, "c": 5.927}, "sites": [["La", "4c", 0.0899, 0.25, 0], ["In", "4c", 0.3907, 0.25, 0.4379], ["O", "4a", 0, 0, 0.2483], ["Se", "4c", 0.2059, 0.25, 0.5009], ["Se", "4c", 0.4134, 0.25, 0.9843]], "relaxed_in": "r²SCAN", "starting_structure": "a guess, made by putting other elements into another crystal's structure, and relaxing or resizing it with learned potentials"}, "values": {"gap_slope_with_pressure_meV_per_GPa": -78.6, "gap_slope_with_log_volume_eV": 4.87, "least_direct_gap_slope_with_log_volume_eV": 4.51, "hydrostatic_bulk_modulus_GPa": 61.9}, "ground_state": {"method": "r²SCAN", "program": "dft", "energy_above_hull_meV_per_atom": 0, "band_gap_eV": 1.31, "magnetic_order": "none"}, "notes_on_the_results": {"notes": ["With 2% less and more volume (steps of 0.02 in ln V), and the shape and atoms relaxed, the pressure changes by +1.29 and −1.18 GPa, which is a bulk modulus of 61.9 GPa. Each 1% of volume changes a by 0.33%, b by 0.27% and c by 0.41%.", "The r²SCAN gap changes by −102 meV when squeezed and by +93 meV when stretched, so dE/d ln V is 4.87 eV and dE/dP is −78.6 meV per GPa.", "The least direct gap changes by −97 meV when squeezed and by +84 meV when stretched, so its dE/d ln V is 4.51 eV and its dE/dP is −72.8 meV per GPa.", "Its elastic constants didn't settle whether the structure is mechanically stable, and these results are for it with its symmetry kept."]}, "run_times": {"this_property": ["r²SCAN relaxation in a fixed cell, 6 runs (10 atoms, 196 k-points): from 20 s (3 steps) to 38 s (5 steps) on 16 vCPUs (AMD EPYC), summing to 2.6 min.", "r²SCAN single point with band energies, 3 runs (10 atoms, bands at 42 k-points): from 22 s to 24 s (both of those: 36 k-points) on 4 vCPUs (AMD EPYC), summing to 69 s.", "Together these used 46 vCPU-minutes."]}}